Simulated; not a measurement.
{"formula": "KCa2(HPO4)(H2PO4)3·2H2O", "space_group": "P1", "property": "band gap under pressure", "method": {"name": "r²SCAN, from cells of slightly less and more volume with the shape and atoms relaxed, at 0 K", "program": "dft", "known_error": "In our tests of r²SCAN on nine mostly stiff crystals without moments, the gap's dE/d ln V was on average 1.0 eV from the measured one and its dE/dP 7 meV per GPa, though a soft crystal's error per GPa can be many times that."}, "notes": ["The remaining notes are on the crystal's structure and ground state.", "The gap in r²SCAN is typically 20 to 30% too narrow, by our tests."], "structure": {"cell": {"a": 5.65, "b": 6.231, "c": 12.24, "alpha": 76.39, "beta": 84.56, "gamma": 65.21}, "sites": [["K", "1a", -0.0097, -0.0017, 0.0141], ["Ca", "1a", 0.5106, 0.6839, 0.5696], ["Ca", "1a", 0.513, 0.2771, 0.3705], ["H", "1a", 0.1303, 0.056, 0.2669], ["H", "1a", 0.1415, 0.3958, 0.6577], ["H", "1a", 0.2859, 0.3084, 0.1684], ["H", "1a", 0.4679, 0.0413, 0.1713], ["H", "1a", 0.4682, 0.0083, 0.9491], ["H", "1a", 0.486, 0.4714, 0.9648], ["H", "1a", 0.5412, 0.9192, 0.7639], ["H", "1a", 0.7862, 0.6779, 0.7738], ["H", "1a", 0.8747, 0.5687, 0.2787], ["H", "1a", 0.8881, 0.9171, 0.6717], ["H", "1a", 0.9564, 0.4946, 0.9875], ["P", "1a", 0.0083, 0.7701, 0.3708], ["P", "1a", 0.0139, 0.193, 0.5655], ["P", "1a", 0.3326, 0.3723, 0.8333], ["P", "1a", 0.6259, 0.6149, 0.1093], ["O", "1a", 0.0413, 0.5788, 0.2993], ["O", "1a", 0.048, 0.947, 0.6502], ["O", "1a", 0.0637, 0.5307, 0.8686], ["O", "1a", 0.2577, 0.6623, 0.4367], ["O", "1a", 0.2694, 0.1251, 0.5041], ["O", "1a", 0.3664, 0.1529, 0.2208], ["O", "1a", 0.3766, 0.4147, 0.7077], ["O", "1a", 0.3779, 0.0937, 0.8724], ["O", "1a", 0.4149, 0.5672, 0.0634], ["O", "1a", 0.5509, 0.3911, 0.8949], ["O", "1a", 0.5851, 0.8811, 0.0653], ["O", "1a", 0.6404, 0.5484, 0.237], ["O", "1a", 0.6618, 0.8097, 0.7185], ["O", "1a", 0.7534, 0.8393, 0.4327], ["O", "1a", 0.763, 0.3026, 0.5005], ["O", "1a", 0.9035, 0.4464, 0.0681], ["O", "1a", 0.9764, 0.0145, 0.2832], ["O", "1a", 0.9777, 0.3863, 0.6364]], "relaxed_in": "r²SCAN", "starting_structure": "a calculated one from the Materials Project"}, "values": {"gap_slope_with_pressure_meV_per_GPa": 151, "gap_slope_with_log_volume_eV": -6.64, "least_direct_gap_slope_with_log_volume_eV": -7.12, "hydrostatic_bulk_modulus_GPa": 43.8}, "ground_state": {"method": "r²SCAN", "program": "dft", "energy_above_hull_meV_per_atom": 1, "band_gap_eV": 6.06, "magnetic_order": "none"}, "notes_on_the_results": {"notes": ["With 2% less and more volume (steps of 0.02 in ln V), and the shape and atoms relaxed, the pressure changes by +0.93 and −0.82 GPa, which is a bulk modulus of 43.8 GPa. Each 1% of volume changes a by 0.25%, b by 0.50% and c by 0.31%, and the angles too.", "The r²SCAN gap changes by +128 meV when squeezed and by −137 meV when stretched, so dE/d ln V is −6.64 eV and dE/dP is 151.5 meV per GPa.", "The least direct gap changes by +139 meV when squeezed and by −146 meV when stretched, so its dE/d ln V is −7.12 eV and its dE/dP is 162.5 meV per GPa."]}, "run_times": {"this_property": ["r²SCAN relaxation in a fixed cell, 11 runs (36 atoms, 126 k-points): from 99 s (5 steps) to 3.2 min (9 steps) on 16 vCPUs, summing to 26 min.", "r²SCAN single point with band energies, 3 runs (36 atoms, bands at 56 k-points): from 24 s (24 k-points) to 25 s (30 k-points) on 16 vCPUs (AMD EPYC), summing to 74 s.", "Together these used 7.4 vCPU-hours."]}}